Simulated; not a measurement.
{"formula": "K3Y2US6", "space_group": "C2/m", "property": "magnetic ground state among collinear orders", "method": {"name": "r²SCAN+rVV10", "program": "dft", "known_error": "On compounds of Ce, Yb and the actinides in our tests, it told rightly whether a magnet has a net moment or is an antiferromagnet in 29 of 41, and gave moments to 30 of 43 that have no magnetic order. Its competing phases and elements may have used any of our builds. Put on one zero, their energies agreed within 0.13 meV per atom in nine of ten, but about one magnetic run in fifty ended in another state."}, "notes": ["The moments are spins alone, and a site's is that within a sphere whose radius is about 0.4 of its atom's shortest bond.", "The values with spin–orbit coupling rest on a further run, with no atom moved and the spins started along c. All the others leave it out. A small change in an actinide's spin doesn't show that the coupling matters little.", "A partly filled 5f shell has several states in r²SCAN, and a calculation can end in one that is up to 0.1 eV per atom above the lowest, with another gap and another ranking of the magnetic orders.", "The moments on uranium are the spins alone, without the orbital moment, which opposes the spin and is usually as large or larger. The real moments on uranium, and their order, may be quite different, or they may vanish.", "r²SCAN puts the filled 5f levels of uranium too high and the empty ones too low, so the real gap may be much wider than r²SCAN's.", "With spin–orbit coupling a gap in r²SCAN+rVV10 is usually too narrow, so it needn't be nearer the real one than the gap without."], "caution": "Some of these results are doubtful; see the notes after them.", "values": {"magnetic_order": "ferromagnetic", "kind_of_order_is_decided_in_this_method": false, "net_moment_μB_per_formula_unit": 3.0, "magnetisation_T": 0.11, "site_moments_μB": {"U": 2.6}, "with_spin_orbit": {"sizes_of_spin_moments_μB": {"U": 2.45}, "net_spin_moment_μB_per_formula_unit": 2.88}, "without_it_on_the_same_k_points": {"sizes_of_spin_moments_μB": {"U": 2.6}, "net_spin_moment_μB_per_formula_unit": 3.0}, "list_of_orders": [{"order": "parallel spins", "energy_meV_per_magnetic_atom": 0}, {"order": "spins opposed in none of the U–U pairs at 7.05 Å and all at 7.65 Å", "energy_meV_per_magnetic_atom": 0.1}, {"order": "spins opposed in 2/3 of the U–U pairs at 7.05 Å and none at 7.65 Å", "energy_meV_per_magnetic_atom": 0.7}, {"order": "spins opposed in 2/3 of the U–U pairs at 7.05 Å and all at 7.65 Å", "energy_meV_per_magnetic_atom": 0.8}]}, "structure": {"cell": {"a": 7.049, "b": 12.209, "c": 7.646, "beta": 107.9}, "sites": [["K", "2a", 0, 0, 0], ["K", "4g", 0, 0.3339, 0], ["Y", "4h", 0, 0.1667, 0.5], ["U", "2d", 0, 0.5, 0.5], ["S", "4i", 0.2288, 0, 0.7061], ["S", "8j", 0.2387, 0.33, 0.7062]], "relaxed_in": "r²SCAN+rVV10", "starting_structure": "a calculated one from the Alexandria database"}, "ground_state": {"method": "r²SCAN+rVV10", "program": "dft", "energy_above_hull_meV_per_atom": 7}, "notes_on_the_results": {"notes": ["By their coarse meshes of k-points, the list's energies can be several meV off.", "The magnetic order is undecided, since the lowest states are too close to rank with confidence. One of them has opposed spins and no net moment, and the values are for another. The spins lie 7.0 Å or more apart and hardly couple, so they would be paramagnetic at all but the lowest temperatures.", "This is the lowest state found from seven collinear starts. The list's distances and energies, per U, are from rougher runs with fewer k-points, on the structure relaxed from parallel spins. With the full k-points, and relaxed only where that promised a gain, the best other state lies 0.3 meV per U higher. The gap depends on the order: in r²SCAN+rVV10 and on the same k-points, another state, with opposed spins and no net moment, has a gap that is 0.07 eV wider. The list leaves out the state without moments, which lies at +1779."]}}